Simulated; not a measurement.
{"formula": "Mg2AgZn2", "space_group": "C2/c", "property": "relaxed structure and formation energy", "method": {"name": "r²SCAN", "program": "dft", "known_error": "On alloys and other crystals with few anions or none in our tests, it missed measured formation enthalpies by 0.05 eV per atom and volumes by 1.5% on average. Its competing phases and elements may have used any of our builds. Put on one zero, their energies agreed within 0.13 meV per atom in nine of ten, but about one magnetic run in fifty ended in another state."}, "notes": ["The hull is built from a list of measured and predicted phases of these elements, in the same method. Most of those were relaxed by a learned potential and then loosely by DFT, which in a few left the potential's cell as it was.", "In our tests the cohesive energies of 22 transition metals missed by 0.4 eV per atom on average, and a compound carries its elements' errors in proportion.", "The states at the Fermi level are averaged over about 0.1 eV.", "The formation energy is relative to hcp Mg, fcc Ag and hcp Zn.", "Our list of phases has no other structure of this formula, so none was compared."], "values": {"formation_energy_eV_per_atom": -0.109, "energy_above_hull_meV_per_atom": 74, "cohesive_energy_eV_per_atom": 1.96, "band_gap_eV": 0.0, "states_at_fermi_level_per_eV_per_atom": 0.26, "unenhanced_sommerfeld_coefficient_mJ_per_K2_per_mol_of_atoms": 0.61, "density_g_per_cm3": 5.46, "volume_Å3_per_atom": 17.47, "magnetic_order": "none", "dimensions_of_bonding": 3, "is_polar": false, "nearest_neighbours_Å": {"Zn–Zn": 2.59, "Ag–Zn": 2.66, "Mg–Zn": 2.8}, "neighbours": {"Mg": "6 Zn at 2.80 to 2.98 Å, 3 Ag (1 at 2.87, 1 at 2.90 and 1 at 2.98 Å) and 3 Mg (2 at 3.24 and 1 at 3.25 Å)", "Ag": "4 Zn (2 at 2.66 and 2 at 2.67 Å) and 6 Mg (2 at 2.87, 2 at 2.90 and 2 at 2.98 Å)", "Zn": "2 Zn at 2.59 and 2.81 Å, 2 Ag at 2.66 and 2.67 Å and 6 Mg at 2.80 to 2.98 Å"}, "lowest_mixture_of_other_formulas": [{"formula": "MgZn2", "space_group": "P6_3/mmc", "share_of_atoms": 0.6, "formation_energy_eV_per_atom": -0.165, "structure_is_from": "the Materials Project"}, {"formula": "MgAg", "space_group": "Pm-3m", "share_of_atoms": 0.4, "formation_energy_eV_per_atom": -0.211, "structure_is_from": "the Materials Project"}], "energy_above_that_mixture_meV_per_atom": 74}, "structure": {"cell": {"a": 9.28, "b": 5.352, "c": 7.449, "beta": 109.18}, "sites": [["Mg", "8f", 0.1674, 0.1296, 0.1415], ["Ag", "4e", 0, 0.7404, 0.25], ["Zn", "8f", 0.1199, 0.3565, 0.4775]], "relaxed_in": "r²SCAN", "before_relaxation": {"source": "a calculated one from the Alexandria database", "space_group": "C2/c", "cell": {"a": 9.571, "b": 5.304, "c": 7.503, "beta": 110.75}, "sites": [["Mg", "8f", 0.1767, 0.1338, 0.1424], ["Ag", "4e", 0, 0.7639, 0.25], ["Zn", "8f", 0.1126, 0.3439, 0.4635]]}}, "notes_on_the_results": {"notes": ["DFT reaches this structure both by itself and after a learned potential has taken the relaxation's first steps. No distortion of lower symmetry was looked for, except any that an order of spins or orbitals brings, so the crystal may be unstable against one.", "No lower state came from starting with parallel spins."]}, "run_times": {"relaxation_and_ground_state": ["The learned potential PET-MAD, first guess at the structure, which DFT may not use (10 atoms): 12 s on 4 vCPUs (AMD EPYC).", "r²SCAN single point, 3 runs (10 atoms): from 10 s (63 k-points, spin-polarised) to 12 s (72 k-points, spin-polarised) on 4 vCPUs (Intel Xeon), summing to 32 s.", "r²SCAN single point, 3 runs (10 atoms): from 7 s to 8 s (both of those: 192 k-points, spin-polarised, light settings) on 16 vCPUs, summing to 23 s.", "r²SCAN relaxation, 3 runs (10 atoms): from 7 s (100 k-points, 6 steps) to 16 s (486 k-points, 5 steps) on 16 vCPUs (AMD EPYC), summing to 35 s.", "r²SCAN single point with band energies (10 atoms, 240 k-points, bands at 320 k-points): 11 s on 16 vCPUs (AMD EPYC).", "Together these used 21 vCPU-minutes."]}}